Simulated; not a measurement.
{"formula": "ScPt5", "space_group": "Cmmm", "property": "plasma frequency and Fermi velocity", "method": {"name": "r²SCAN", "program": "The DFT code and BoltzTraP2 26.3.1", "known_error": "In our tests on 28 metals, its plasma frequencies missed the measured ones by 13% in the median and were mostly too high, most of all in the magnets Fe and FeSn, at 1.7 and 2.6 times the measured."}, "notes": ["BoltzTraP2 interpolated the bands from 2412 irreducible k-points. The sums over the Fermi surface are at 300 K, without spin–orbit coupling. The plasma frequency is Drude's, unscreened. All electrons are taken to have one mean free path λ, which isn't calculated. Correlations that make electrons heavier are left out."], "values": {"plasma_frequency_eV": 4.7, "rms_fermi_velocity_1e5_m_per_s": 3.61, "resistivity_times_mean_free_path_1e-16_ohm_m2": 9.9, "lowest_plasma_frequency_eV": 3.92, "highest_plasma_frequency_eV": 5.05, "resistivity_times_mean_free_path_along_best_axis_1e-16_ohm_m2": 8.81, "resistivity_times_mean_free_path_along_worst_axis_1e-16_ohm_m2": 12.8}, "structure": {"cell": {"a": 3.938, "b": 12.015, "c": 3.966}, "sites": [["Sc", "2a", 0, 0, 0], ["Pt", "2c", 0.5, 0, 0.5], ["Pt", "4i", 0, 0.3387, 0], ["Pt", "4j", 0, 0.1687, 0.5]], "relaxed_in": "r²SCAN", "starting_structure": "a calculated one from the Alexandria database"}, "ground_state": {"method": "r²SCAN", "program": "dft", "energy_above_hull_meV_per_atom": 6, "magnetic_order": "none"}, "notes_on_the_results": {"notes": ["The plasma frequency is 5.05 eV along c, 5.02 along a and 3.92 along b, with a root mean square of 4.70. On their own k-mesh, these sums have 1.01 states per eV and atom at the Fermi level.", "The resistivity times λ is 8.81 × 10⁻¹⁶ Ω m² along c, 8.95 along a and 12.8 along b, with a harmonic mean of 9.90."]}, "run_times": {"this_property": ["r²SCAN single point with band energies, 4 runs (6 atoms, 480 k-points): from 22 s (bands at 136 k-points) to 33 s (bands at 320 k-points) on 4 vCPUs (AMD EPYC), summing to 1.7 min.", "r²SCAN single point with band energies, 4 runs (6 atoms, 480 k-points): from 9 s (bands at 342 k-points) to 16 s (bands at 1,206 k-points) on 16 vCPUs (AMD EPYC), summing to 56 s.", "BoltzTraP2, band interpolation and Boltzmann transport, 4 runs (6 atoms, 6 bands): from 6 s (136 irreducible k-points) to 31 s (2,412 irreducible k-points) on 4 vCPUs (Intel Xeon), summing to 52 s.", "Together these used 25 vCPU-minutes."]}}